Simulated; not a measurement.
{"formula": "BaIrZnAl2", "space_group": "P4/mmm", "property": "electric field gradients and quadrupole couplings", "method": {"name": "r²SCAN", "program": "dft", "known_error": "These runs use the DFT code's usual PAW data, as the ground state did."}, "notes": ["The gradients are for atoms at rest. Vzz is the tensor's principal value of largest size. A coupling is the size of eQVzz/h, for the isotope's tabulated quadrupole moment Q (Stone, IAEA, INDC(NDS)-0833, 2021).", "Spin–orbit coupling is left out, which can move the gradients at and beside Ir. In our tests it moved some heavy elements' by next to nothing, and Bi's in Bi₂Se₃ by over half.", "The gradients are those of the magnetic state, whose order, uneven filling of the orbitals or slight distortion can give a site a gradient or an asymmetry that the structure's symmetry forbids. Where it makes a site's atoms differ, the largest is given. An NQR line leaves out the hyperfine field of that order, which would split it."], "caution": "Some of these results are doubtful; see the notes after them.", "structure": {"cell": {"a": 4.785, "c": 4.971}, "sites": [["Ba", "1a", 0, 0, 0], ["Ir", "1d", 0.5, 0.5, 0.5], ["Zn", "1c", 0.5, 0.5, 0], ["Al", "2e", 0, 0.5, 0.5]], "relaxed_in": "r²SCAN", "starting_structure": "a calculated one from the Alexandria database"}, "values": {"sites": {"Ba": {"Vzz_1e21_V_per_m2": 0.34, "asymmetry": 0.0, "isotope": "137Ba", "quadrupole_coupling_size_MHz": 1.94, "highest_NQR_line_MHz": 0.97}, "Ir": {"Vzz_1e21_V_per_m2": -2.65, "asymmetry": 0.0, "Vzz_axis": "along c (towards a neighbouring Zn)", "isotope": "191Ir", "quadrupole_coupling_size_MHz": 52.3, "highest_NQR_line_MHz": 26.1}, "Zn": {"Vzz_1e21_V_per_m2": -15.6, "asymmetry": 0.0, "isotope": "67Zn", "quadrupole_coupling_size_MHz": 46.1, "highest_NQR_line_MHz": 13.8}, "Al": {"Vzz_1e21_V_per_m2": -7.99, "asymmetry": 0.02, "isotope": "27Al", "quadrupole_coupling_size_MHz": 28.3, "highest_NQR_line_MHz": 8.49}}}, "ground_state": {"method": "r²SCAN", "program": "dft", "energy_above_hull_meV_per_atom": 67, "magnetic_order": "ferromagnetic"}, "notes_on_the_results": {"notes": ["At Ir, a coarser mesh of k-points changes the gradient by 14%.", "By Löwdin's projections in the DFT code, Ir's d orbitals hold 8.28 electrons, and dxy + dx²−y² − (dxz + dyz)/2 − dz² is −0.11, with z along the axis of Vzz. These counts move charge from anions to cations, so they compare only between sites with like neighbours, and to about 0.03 electron. A positive imbalance makes Vzz more positive, but uneven p orbitals, which aren't counted, often outweigh it.", "The gradient at Ir is less sure than the known error says.", "At Ba, Zn and Al, a coarser mesh of k-points may change the gradient by up to a quarter, or by 0.04 × 10²¹ V/m² where it is small.", "The remaining notes are on the crystal's structure and ground state.", "DFT often gives a metal weak moments that the real one lacks, so this one's may not be real."]}, "run_times": {"this_property": ["r²SCAN single point with electric field gradients (5 atoms, 3,528 k-points, spin-polarised): 88 s on 4 vCPUs (Intel Xeon).", "r²SCAN single point with electric field gradients on a coarser k-mesh as a check (5 atoms, 1,600 k-points, spin-polarised): 68 s on 4 vCPUs (Intel Xeon).", "r²SCAN single point (5 atoms, 768 k-points, spin-polarised): 95 s on 4 vCPUs (Intel Xeon).", "Together these used 17 vCPU-minutes."]}}